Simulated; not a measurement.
{"material": "amorphous Ge₄₈Te₂₉Se₂₃", "nominal_atomic_percent": {"Ge": 48.0, "Se": 23.0, "Te": 29.0}, "how_its_cells_were_made": "A learned potential (a NEP) cooled 6 melts of about 100 atoms (starting temperature 1200 K) at 0.7 K/ps, under 0.3 GPa, and another, PET-MAD, annealed them. VASP, in r²SCAN+rVV10 without spin, then relaxed each glass's atoms and volume at 0 K. The melts were cooled under a load, which was chosen to bring six trial glasses near their measured densities. So fast a quench leaves more disorder than a real glass has, and the composition may really crystallise or unmix.", "cell": "Number 3 of 6. One cell's values scatter about the glass's.", "atoms_in_the_cell": {"Ge": 48, "Se": 23, "Te": 29}, "structure": {"method": "A learned potential's quench, last relaxed in r²SCAN+rVV10 by our DFT code.", "cubic_cell_side_angstrom": 14.236, "positions_angstrom": {"Ge": [[0.2, 2.8, 2.94], [6.26, 7.97, 6.99], [2.32, 2.95, 6.34], [8.21, 1.19, 0.87], [12.18, 4.06, 9.01], [9.99, 4.03, 12.49], [6.42, 4.01, 12.3], [11.05, 11.7, 5.68], [0.04, 13.1, 12.33], [1.42, 9.88, 10.96], [3.97, 1.6, 9.47], [4.29, 5.92, 4.79], [10.12, 12.12, 0.05], [6.95, 13.11, 4.01], [3.18, 13.48, 5.47], [13.31, 12.51, 8.75], [2.14, 5.45, 3.55], [10.86, 7.85, 5.52], [10.35, 11.53, 11.82], [9.35, 1.25, 5.05], [13.62, 14.04, 0.23], [8.01, 5.8, 6.94], [4.95, 10.14, 0.34], [9.0, 8.94, 9.47], [13.56, 4.72, 12.83], [1.2, 10.48, 0.9], [13.56, 7.68, 2.85], [13.62, 8.41, 11.45], [11.66, 10.68, 1.56], [0.0, 8.91, 6.94], [5.61, 10.49, 9.57], [8.48, 2.25, 9.72], [7.58, 12.28, 0.51], [2.68, 8.88, 7.81], [4.39, 4.82, 10.86], [10.58, 3.47, 5.95], [11.33, 7.07, 0.18], [2.26, 9.26, 4.41], [0.53, 2.77, 11.69], [5.27, 2.71, 3.07], [7.99, 11.06, 8.68], [5.97, 10.73, 4.1], [13.24, 0.84, 5.5], [4.97, 13.89, 12.32], [5.54, 6.43, 1.21], [12.86, 12.11, 3.44], [1.89, 6.15, 9.97], [7.29, 4.97, 0.26]], "Se": [[12.8, 11.56, 11.17], [13.23, 9.83, 14.2], [7.9, 3.4, 1.95], [2.06, 7.69, 2.46], [0.54, 12.72, 1.85], [0.4, 3.78, 9.5], [12.58, 1.14, 3.25], [9.05, 6.33, 13.63], [5.2, 3.54, 8.9], [3.31, 8.51, 10.34], [4.19, 6.59, 7.13], [14.03, 2.97, 6.1], [2.38, 0.96, 7.85], [14.03, 7.41, 9.1], [9.91, 9.19, 11.68], [5.09, 7.84, 13.6], [0.27, 0.57, 10.71], [14.03, 9.91, 3.98], [8.23, 4.59, 10.74], [7.14, 10.22, 1.72], [5.13, 13.82, 9.87], [8.56, 3.37, 7.37], [5.63, 4.0, 5.11]], "Te": [[8.56, 10.85, 6.11], [2.25, 11.68, 12.82], [5.94, 7.62, 3.51], [3.2, 2.57, 11.9], [6.4, 11.52, 12.48], [11.08, 0.02, 6.87], [0.97, 1.8, 0.39], [7.2, 1.48, 12.54], [6.58, 7.86, 9.75], [4.73, 10.5, 6.99], [2.64, 1.5, 3.98], [13.35, 6.67, 5.5], [5.89, 14.19, 1.68], [10.5, 8.43, 2.42], [11.08, 0.34, 14.19], [11.72, 5.69, 11.22], [9.45, 13.47, 3.24], [1.23, 6.55, 12.66], [12.39, 4.6, 0.92], [11.11, 1.97, 10.36], [3.46, 11.48, 3.28], [10.19, 6.96, 8.16], [1.61, 11.5, 8.92], [6.91, 0.63, 5.96], [0.47, 12.92, 5.85], [9.44, 5.63, 4.62], [3.72, 4.48, 1.53], [9.31, 12.95, 9.89], [11.98, 10.31, 7.86]]}}, "density": {"method": "The volume that VASP's r²SCAN+rVV10 gave after the learned potential's quench.", "known_error": "It was about 4% under the measured density in 32 chalcogenide glasses and films.", "g_per_cm3": 5.18}, "thermal_conductivity": {"method": "Calculated by the harmonic theory of Allen and Feldman, in r²SCAN+rVV10 without spin, by our plane-wave PAW DFT code. That relaxed the cell's atoms again at its volume, to 0.003 eV/Å, and found its force constants by perturbation theory, at 300 eV and Γ. They were interpolated to 4×4×4 wavevectors, with the long-ranged forces of the Born charges. A mode's diffusivity sums its couplings to the others by the heat flux, and we gave that sum's delta function a Gaussian's standard deviation of 0.35 meV, which is four spacings of the lower half of the modes. The modes have Bose–Einstein statistics, and the structure is frozen at every temperature. Anharmonicity, the long free paths of sound waves, any electrons' heat and a film's interfaces are left out.", "known_error": "It usually reads low, and it failed its check on changes. For about 35 chalcogenide glasses and films at room temperature, it gave a median of about 0.75 of the measured value, and 0.6 to 1.15 for eight in ten. Most bulk selenides read about 0.7, as did Ge₂Sb₂Te₅, the best-measured film, while one laboratory's films and two Te-rich glasses mostly read high. It followed the changes among bulk Ge–Ga–Se glasses, but among like tellurides it did worse than assuming none. Other temperatures are unchecked, and many such glasses soften or crystallise below 600 K.", "at_300_k_w_per_m_k": 0.178, "along_x_y_and_z_at_300_k_w_per_m_k": [0.186, 0.174, 0.175], "by_temperature_w_per_m_k": {"100 K": 0.163, "150 K": 0.172, "200 K": 0.175, "250 K": 0.177, "300 K": 0.178, "400 K": 0.179, "500 K": 0.18, "600 K": 0.18}}, "dielectric_response": {"method": "Perturbation theory in r²SCAN+rVV10 by our DFT code, on one shifted k-point, with the ions' part from the harmonic modes at Γ. One soft mode can dominate that part in a cell.", "known_error": "These weren't checked against measurements, and defect levels in a quenched cell's gap can inflate them. In 99 chalcogenide cells the electronic constant was a median 6% above that of a method in VASP, and the static one 9%. In this cell, the program warned that the k-points may be too few for this response.", "electronic_dielectric_constant": 17.1, "static_dielectric_constant": 37.2, "mean_born_charges_e": {"Ge": 2.27, "Se": -2.31, "Te": -1.93}}, "run_times": ["r²SCAN+rVV10 relaxation, perturbation theory with a field and Allen–Feldman sums in our DFT code (100 atoms): 952 s on 16 vCPUs (AMD EPYC)."]}